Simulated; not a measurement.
{"formula": "La2CuSi", "space_group": "P2_1/m", "property": "magnetic ground state among collinear orders", "method": {"name": "r²SCAN", "program": "dft", "known_error": "On metals with no moment on V to Ni or in an f shell in our tests, it told rightly whether a magnet has a net moment or is an antiferromagnet in 4 of 7, gave moments to 7 of 18 that have no magnetic order, and made weak magnets' moments several times too large. Its competing phases and elements may have used any of our builds. Put on one zero, their energies agreed within 0.13 meV per atom in nine of ten, but about one magnetic run in fifty ended in another state."}, "notes": ["The moments are spins alone, and a site's is that within a sphere whose radius is about 0.4 of its atom's shortest bond.", "A label such as La2 counts that element's sites, in the structure's order."], "caution": "Some of these results are doubtful; see the notes after them.", "values": {"magnetic_order": "ferromagnetic", "kind_of_order_is_decided_in_this_method": false, "net_moment_μB_per_formula_unit": 0.27, "magnetisation_T": 0.031, "site_moments_μB": {"La2": 0.09}, "spin_polarisation_at_fermi_level_percent": -29, "list_of_orders": [{"order": "parallel spins", "energy_meV_per_magnetic_atom": 0}, {"order": "no moments", "energy_meV_per_magnetic_atom": 23}]}, "structure": {"cell": {"a": 6.163, "b": 4.201, "c": 8.541, "beta": 110.83}, "sites": [["La", "2e", 0.1979, 0.25, 0.4081], ["La", "2e", 0.7235, 0.25, 0.9472], ["Cu", "2e", 0.1964, 0.25, 0.7659], ["Si", "2e", 0.6399, 0.25, 0.2929]], "relaxed_in": "r²SCAN", "starting_structure": "a calculated one from the Alexandria database"}, "ground_state": {"method": "r²SCAN", "program": "dft", "energy_above_hull_meV_per_atom": 42}, "notes_on_the_results": {"notes": ["By their coarse meshes of k-points, the list's energies can be several meV off.", "The polarisation is averaged over about 0.1 eV, and is negative since it favours the minority spin.", "The magnetic order is undecided, since a rougher run with opposed spins, which are slight within the atomic spheres, ended near or below parallel spins and wasn't followed up. The values are for the lowest of the other states. DFT often gives a metal weak moments that the real one lacks, so this one's may not be real.", "No state is clearly lower than this one, of those found from seven collinear starts. The list's distances and energies, per magnetic atom, are from rougher runs with fewer k-points, on the structure relaxed from parallel spins. With the two compared states relaxed and with the full k-points, the best other state lies 21 meV per magnetic atom higher. One rougher run, whose opposed spins are slight within the atomic spheres, ended 0.7 meV per magnetic atom below parallel spins, and isn't counted among the other states. So parallel spins may lead by less or not at all. The atoms that count as magnetic here are half of the La."]}}